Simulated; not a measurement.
{"formula": "Fr5CuO2Se", "space_group": "P4/mmm", "property": "spin–orbit splittings at the band edges", "method": {"name": "r²SCAN with spin–orbit coupling", "program": "dft", "known_error": "In our tests on 11 semiconductors with no atom heavier than tellurium, r²SCAN's split-off energies were typically 5% under the measured ones (in Carrier and Wei, arXiv:cond-mat/0403409), while its gaps are usually too narrow, and its spin splittings have had only one test against measurement (Sakano et al., arXiv:1205.3005)."}, "notes": ["The bands, and so the gap, were made self-consistent with spin–orbit coupling, with no atom moved.", "The crystal has an inversion, which with time reversal keeps every level twofold, so no band's spins are split.", "The remaining notes are on the crystal's structure and ground state.", "Nearly all the compounds of Fr from which the hull is built are copies of like elements' compounds, so a missing competing phase is likelier than usual.", "r²SCAN binds monovalent Cu in oxides too weakly against divalent Cu and the metal, by about 0.1 eV for each Cu atom in our test against measurement. So it makes Cu₂O unstable against CuO and Cu, though the real one is stable.", "r²SCAN+rVV10 puts Cu's and Ag's filled d levels too high, so such a compound's gap is typically 0.6 to 1.1 eV too narrow, and can close."], "structure": {"cell": {"a": 5.958, "c": 9.51}, "sites": [["Fr", "1a", 0, 0, 0], ["Fr", "4i", 0, 0.5, 0.2668], ["Cu", "1b", 0, 0, 0.5], ["O", "2g", 0, 0, 0.3127], ["Se", "1c", 0.5, 0.5, 0]], "relaxed_in": "r²SCAN+rVV10", "starting_structure": "a guess, made by putting other elements into another crystal's structure, with its cell estimated from like compounds, by learned potentials and a fit to DFT's volumes"}, "values": {"r²SCAN_gap_without_the_coupling_eV": 0.6, "r²SCAN_gap_with_the_coupling_eV": 0.61, "valence_top_at": "Z", "conduction_bottom_at": "Γ", "valence_spin_splitting_meV": 0, "valence_spin_splitting_coefficient_α_eV_Å": 0, "conduction_spin_splitting_meV": 0, "conduction_spin_splitting_coefficient_α_eV_Å": 0}, "ground_state": {"method": "r²SCAN+rVV10", "program": "dft", "energy_above_hull_meV_per_atom": 12, "magnetic_order": "none"}, "notes_on_the_results": {"notes": ["Without the coupling, neither edge is a threefold level that lies clear of the other bands, so no split-off energy is given."]}, "run_times": {"this_property": ["r²SCAN single point, 2 runs (9 atoms): 33 s (36 k-points) and 62 s (128 k-points) on 4 vCPUs (Intel Xeon).", "r²SCAN single point with band energies, 2 runs (9 atoms, 64 k-points): 40 s (bands at 11 k-points) and 69 s (bands at 63 k-points) on 4 vCPUs (Intel Xeon).", "r²SCAN+SOC single point with band energies (9 atoms, 75 k-points, with a search for the band edges over many further k-points): 4.5 min on 16 vCPUs (Intel Xeon).", "Together these used 85 vCPU-minutes."]}}